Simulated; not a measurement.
{"formula": "AlNbO4", "space_group": "P2/c", "property": "Seebeck coefficient against doping and temperature", "of": {"carriers": "holes"}, "method": {"name": "Boltzmann equation at a constant relaxation time, on r²SCAN's bands with spin–orbit coupling", "program": "The DFT code and BoltzTraP2 26.3.1", "known_error": "In our only tests with gaps over 1 eV in r²SCAN, on three oxides and TiCoSb, whose gaps reach 2.2 eV, it fell short of all 14 measured coefficients, typically by a third."}, "notes": ["BoltzTraP2 interpolated the bands from 391 k-points that symmetry leaves distinct, and misses further points near the edges by about 2 meV.", "Each mass is that of one parabolic band with as many holes and the same conductivity or Seebeck coefficient.", "The values without an axis are for grains of all orientations side by side. In so low a symmetry the axes are the conductivity's principal ones, which are found anew at each doping and temperature.", "While one sign of carrier conducts, the coefficient depends on how the relaxation time changes with energy, and not on its length. The second set of values has scattering in proportion to the density of states, which in doped crystals missed measurements by more, nearly always falling short, and sometimes had the wrong sign.", "Doping only moves the Fermi level in the static crystal's bands, which is crude at 10²¹ per cm³. Phonon drag and polarons are left out, and whether the crystal can be so doped or so heated isn't calculated.", "The remaining notes are on the crystal's structure and ground state.", "In a wide-gap oxide of Ti, V, Nb, Ta, Mo or W, the gap in r²SCAN is typically 0 to 15% below the measured edge of absorption, by our tests."], "caution": "Some of these results are doubtful; see the notes after them.", "structure": {"cell": {"a": 4.542, "b": 5.45, "c": 4.867, "beta": 91.88}, "sites": [["Al", "2e", 0, 0.1572, 0.25], ["Nb", "2f", 0.5, 0.6894, 0.25], ["O", "4g", 0.2227, 0.11, 0.9299], ["O", "4g", 0.2665, 0.3817, 0.4137]], "relaxed_in": "r²SCAN", "starting_structure": "a calculated one from the Alexandria database"}, "values": {"net_doping_per_cm3": [1e+18, 1e+19, 1e+20, 1e+21], "seebeck_coefficient_microvolt_per_K": {"300 K": [716, 518, 320, 138], "600 K": [805, 607, 409, 218], "900 K": [854, 655, 457, 262]}, "seebeck_coefficient_with_scattering_by_density_of_states_microvolt_per_K": {"300 K": [666, 468, 273, 91], "600 K": [747, 549, 351, 159], "900 K": [800, 601, 404, 210]}, "seebeck_coefficient_by_axis_microvolt_per_K": {"best conducting": {"300 K": [712, 513, 316, 131], "600 K": [798, 600, 402, 212], "900 K": [851, 653, 455, 262]}, "second": {"300 K": [724, 526, 328, 148], "600 K": [815, 616, 419, 226], "900 K": [856, 658, 460, 262]}, "third": {"300 K": [712, 514, 318, 138], "600 K": [804, 606, 408, 217], "900 K": [854, 656, 458, 263]}}, "conductivity_over_relaxation_time_1e18_per_ohm_m_s": {"300 K": [0.013, 0.13, 1.3, 12], "600 K": [0.01, 0.1, 1.0, 9.5], "900 K": [0.0081, 0.081, 0.81, 7.7]}, "conductivity_over_relaxation_time_by_axis_1e18_per_ohm_m_s": {"best conducting": {"300 K": [0.017, 0.17, 1.7, 15], "600 K": [0.013, 0.13, 1.3, 12], "900 K": [0.01, 0.1, 1.0, 9.6]}, "second": {"300 K": [0.012, 0.12, 1.2, 12], "600 K": [0.01, 0.1, 1.0, 10], "900 K": [0.0087, 0.087, 0.87, 8.3]}, "third": {"300 K": [0.009, 0.089, 0.88, 8.1], "600 K": [0.007, 0.07, 0.7, 6.6], "900 K": [0.0056, 0.056, 0.56, 5.4]}}, "fermi_level_below_the_valence_band_top_eV": {"300 K": [-0.15, -0.09, -0.03, 0.05], "600 K": [-0.36, -0.25, -0.13, 0.01], "900 K": [-0.6, -0.42, -0.24, -0.06]}, "conductivity_mass_in_electron_masses": {"300 K": [2.2, 2.2, 2.2, 2.4], "600 K": [2.8, 2.8, 2.8, 3.0], "900 K": [3.5, 3.5, 3.5, 3.6]}, "seebeck_mass_in_electron_masses": {"300 K": [5.6, 5.6, 5.6, 5.4], "600 K": [5.6, 5.6, 5.6, 5.6], "900 K": [5.4, 5.4, 5.4, 5.4]}, "highest_power_factor_over_relaxation_time_1e10_W_per_m_K2_s": {"300 K": 22, "600 K": 45, "900 K": 53}, "doping_at_that_power_factor_per_cm3": {"300 K": 8e+20, "600 K": 1e+21, "900 K": 1e+21}, "seebeck_coefficient_at_that_power_factor_microvolt_per_K": {"300 K": 154, "600 K": 218, "900 K": 262}, "gap_of_these_bands_eV": 3.7}, "ground_state": {"method": "r²SCAN", "program": "dft", "energy_above_hull_meV_per_atom": 15, "magnetic_order": "none"}, "notes_on_the_results": {"notes": ["The bands have a gap of 3.70 eV, against a gap of 3.70 eV without spin–orbit coupling.", "Within 0.3 eV of their top, the valence bands have maxima at a point near k = (0.26, 0, −0.07) (2 valleys), at Γ (one valley, 0.01 eV lower), at Γ (one valley, 0.03 eV lower), at a point near k = (0.21, 0.5, 0.44) (2 valleys, 0.08 eV lower) and further off at other points. Here k is in the reciprocal axes of the conventional cell. Valleys with a barrier of under 15 meV between them count as one.", "The highest power factor is sought among the dopings of 10¹⁷ to 10²¹ per cm³ that give the coefficient the carriers' own sign, and leave the Fermi level within 0.5 eV of the gap. At 600 and 900 K it is still rising at one of those limits.", "The remaining notes are on the crystal's structure and ground state.", "The crystal lies 15 meV per atom above another structure of this formula, one from the Materials Project in space group C2/m."]}, "run_times": {"this_property": ["r²SCAN+SOC single point with band energies, 3 runs (12 atoms, 90 k-points): from 10 s (bands at 26 k-points) to 50 s (bands at 303 k-points) on 16 vCPUs (Intel Xeon), summing to 80 s.", "BoltzTraP2, band interpolation and Boltzmann transport (12 atoms, 13 bands, 391 irreducible k-points): 9 s on 4 vCPUs (AMD EPYC).", "BoltzTraP2, band interpolation and search for valleys (12 atoms, 13 bands, 391 irreducible k-points): 6 s on 4 vCPUs (AMD EPYC).", "Together these used 22 vCPU-minutes."]}}